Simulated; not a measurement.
{"formula": "TaMnFe2C", "space_group": "P4/mmm", "property": "orbital make-up of the electronic states", "method": {"name": "r²SCAN, with Löwdin's projections of the states", "program": "our DFT code", "known_error": "In our tests on 61 crystals, our DFT code and VASP agreed within 0.05 eV on a centre and 1 point on a share nine times in ten, but another choice of orbitals often changes a share by 10 to 60% of itself, and typically moves a centre by 0.1 eV, or by 0.3 for an early metal's d and 0.7 for a metal's p."}, "notes": ["Our DFT code projects the states on free atoms' orbitals, made orthogonal by Löwdin's method, and our own script averages over energy, so counts and shares are approximate.", "A shell's centre is the mean energy of the middle 80% of its filled states, over all its element's atoms, and its marks are the means around their 10% and 90% points. Its count includes its share of the bonds, so a formally empty shell has one too.", "Energies are from the Fermi level, and states are counted down to −12 eV, or −17 for Ta 5d and C 2p. A shell may have gaps between its marks, so its centre is a mean and needn't be a level. Weight in a distant band can pull a mark far out, and the centre too.", "Densities of states are of both spins, and are converged to about 5%, except beside narrow peaks and in dips. Those at the Fermi level are averaged over about 0.1 eV, so beside a steep edge they take in its tail.", "The rest of the states lies in shells that aren't named, such as most elements' outer s, or in no orbital, as between the atoms. Most metals' empty p shells aren't projected on, so their neighbours' counts and shares take in part of that weight.", "These states are calculated without spin–orbit coupling, which would split Ta 5d.", "The remaining notes are on the crystal's structure and ground state.", "r²SCAN can give a metal moments that are too large, or that the real one lacks, and can choose the wrong order."], "structure": {"cell": {"a": 3.818, "c": 3.841}, "sites": [["Ta", "1a", 0, 0, 0], ["Mn", "1c", 0.5, 0.5, 0], ["Fe", "2e", 0, 0.5, 0.5], ["C", "1d", 0.5, 0.5, 0.5]], "relaxed_in": "r²SCAN", "starting_structure": "a calculated one from the Alexandria database"}, "values": {"filled_shells": {"Ta 5d": {"electrons_per_atom": 3.9, "centre_eV": -2.92, "lower_mark_eV": -5.4, "upper_mark_eV": -1.1}, "Mn 3d": {"electrons_per_atom": 5.8, "centre_eV": -2.3, "lower_mark_eV": -5.1, "upper_mark_eV": -0.6}, "Fe 3d": {"electrons_per_atom": 6.7, "centre_eV": -2.81, "lower_mark_eV": -5.3, "upper_mark_eV": -1.0}, "C 2p": {"electrons_per_atom": 3.5, "centre_eV": -5.82, "lower_mark_eV": -7.5, "upper_mark_eV": -2.9}}, "states_at_the_fermi_level_per_eV_per_atom": 0.4, "mean_states_per_eV_per_atom_in_ranges_from_the_fermi_level": {"−1.5 to 0 eV": 0.79, "−0.3 to 0 eV": 0.46, "0 to 0.3 eV": 0.3, "0 to 1.5 eV": 0.79}, "shares_at_the_fermi_level_percent": {"Fe 3d": 39, "Mn 3d": 37, "Ta 5d": 15, "C 2p": 2, "the rest": 7}, "states_at_the_fermi_level_per_eV_per_atom_of_its_element": {"Ta 5d": 0.3, "Mn 3d": 0.74, "Fe 3d": 0.4, "C 2p": 0.05}}, "ground_state": {"method": "r²SCAN", "program": "our DFT code", "energy_above_hull_meV_per_atom": 326, "magnetic_order": "antiferromagnetic"}, "notes_on_the_results": {"notes": ["Within 1.5 eV of the Fermi level the density of states, per eV and atom and averaged over about 0.1 eV, is highest (1.35) at +1.45 eV. Within 1.5 eV of the Fermi level it is lowest (0.28) at +0.25 eV."]}, "run_times": {"this_property": ["Our DFT code, r²SCAN single point with density of states (10 atoms, 405 k-points, 2,601-point k-mesh for the density of states, spin-polarised): 39 s on 16 vCPUs (AMD EPYC)."]}}